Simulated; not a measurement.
{"formula": "Y2Au6Zn", "space_group": "P-3m1", "property": "orbital make-up of the electronic states", "method": {"name": "r²SCAN, with Löwdin's projections of the states", "program": "our DFT code", "known_error": "In our tests on 61 crystals, our DFT code and VASP agreed within 0.05 eV on a centre and 1 point on a share nine times in ten, but another choice of orbitals often changes a share by 10 to 60% of itself, and typically moves a centre by 0.1 eV, or by 0.3 for an early metal's d and 0.7 for a metal's p."}, "notes": ["Our DFT code projects the states on free atoms' orbitals, made orthogonal by Löwdin's method, and our own script averages over energy, so counts and shares are approximate.", "A shell's centre is the mean energy of the middle 80% of its filled states, over all its element's atoms, and its marks are the means around their 10% and 90% points. Its count includes its share of the bonds, so a formally empty shell has one too.", "In our tests against measurement (in arXiv:1505.05245 and arXiv:2007.11150), r²SCAN put the d states of Zn and Cd 1.6 to 3.2 eV too high.", "Energies are from the Fermi level, and states are counted down to −12 eV, or −17 for Y 4d and Zn 3d. A shell may have gaps between its marks, so its centre is a mean and needn't be a level. Weight in a distant band can pull a mark far out, and the centre too.", "Densities of states are of both spins, and are converged to about 5%, except beside narrow peaks and in dips. Those at the Fermi level are averaged over about 0.1 eV, so beside a steep edge they take in its tail.", "The d shell of Y is wide enough to take in part of the neighbours' states, so its weight in the filled states and at the Fermi level can be too high.", "These states are calculated without spin–orbit coupling, which would split Au 5d."], "caution": "Some of these results are doubtful; see the notes after them.", "values": {"filled_shells": {"Y 4d": {"electrons_per_atom": 2.1, "centre_eV": -3.1, "lower_mark_eV": -6.4, "upper_mark_eV": -0.3}, "Au 5d": {"electrons_per_atom": 9.7, "centre_eV": -4.77, "lower_mark_eV": -6.2, "upper_mark_eV": -3.2}, "Zn 3d": {"electrons_per_atom": 10.0, "centre_eV": -7.62, "lower_mark_eV": -7.9, "upper_mark_eV": -6.4}}, "states_at_the_fermi_level_per_eV_per_atom": 0.36, "mean_states_per_eV_per_atom_in_ranges_from_the_fermi_level": {"−1.5 to 0 eV": 0.37, "−0.3 to 0 eV": 0.36, "0 to 0.3 eV": 0.39, "0 to 1.5 eV": 0.52}, "shares_at_the_fermi_level_percent": {"Y 4d": 43, "Au 5d": 11, "the rest": 46}, "states_at_the_fermi_level_per_eV_per_atom_of_its_element": {"Y 4d": 0.69, "Au 5d": 0.059, "Zn 3d": 0.007}}, "structure": {"cell": {"a": 6.223, "c": 5.364}, "sites": [["Y", "2d", "1/3", "2/3", 0.1783], ["Au", "6i", 0.1816, 0.8184, 0.6931], ["Zn", "1a", 0, 0, 0]], "relaxed_in": "r²SCAN", "starting_structure": "a calculated one from the Alexandria database"}, "ground_state": {"method": "r²SCAN", "program": "our DFT code", "energy_above_hull_meV_per_atom": 67, "magnetic_order": "none"}, "notes_on_the_results": {"notes": ["Within 1.5 eV of the Fermi level the density of states, per eV and atom and averaged over about 0.1 eV, is highest (0.64) at +1.15 eV. Within 1.5 eV of the Fermi level it is lowest (0.27) at −0.95 eV.", "The rest of the states lies in shells that aren't named, such as most elements' outer s, or in no orbital, as between the atoms. At the Fermi level it is so large that the named shells are a poor description. Most metals' empty p shells aren't projected on, so their neighbours' counts and shares take in part of that weight."]}, "run_times": {"this_property": ["Our DFT code, r²SCAN single point with density of states (9 atoms, 7×7×7 k-mesh, 12×12×12 k-mesh for the density of states): 11 s on 16 vCPUs (AMD EPYC)."]}}